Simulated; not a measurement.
{"formula": "Hf2ZrCo", "space_group": "Pnma", "property": "electric field gradients and quadrupole couplings", "method": {"name": "r²SCAN", "program": "dft", "known_error": "In our tests on 74 crystals, 83 quadrupole couplings of various elements lay typically 10% from the measured ones, and within 25% four times in five, though small ones can be far off."}, "notes": ["The gradients are for atoms at rest. Vzz is the tensor's principal value of largest size. A coupling is the size of eQVzz/h, for the isotope's tabulated quadrupole moment Q (Stone, IAEA, INDC(NDS)-0833, 2021).", "Spin–orbit coupling is left out, which can move the gradients at and beside Hf. In our tests it moved some heavy elements' by next to nothing, and Bi's in Bi₂Se₃ by over half.", "The remaining notes are on the crystal's structure and ground state.", "r²SCAN puts the magnetic metals Cr, Fe and Co too low in energy beside many of their compounds, so one that has been made can seem unstable, most of all where that element is among its competing phases."], "caution": "Some of these results are doubtful; see the notes after them.", "structure": {"cell": {"a": 6.128, "b": 8.957, "c": 5.716}, "sites": [["Hf", "8d", 0.183, 0.0624, 0.1673], ["Zr", "4c", 0.0326, 0.25, 0.6529], ["Co", "4c", 0.3853, 0.25, 0.4227]], "relaxed_in": "r²SCAN", "starting_structure": "a calculated one from the Alexandria database"}, "values": {"sites": {"Hf": {"Vzz_1e21_V_per_m2": 16.6, "asymmetry": 0.51, "isotope": "177Hf", "quadrupole_coupling_size_MHz": 1351, "highest_NQR_line_MHz": 282}, "Zr": {"Vzz_1e21_V_per_m2": -4.79, "asymmetry": 0.82, "isotope": "91Zr", "quadrupole_coupling_size_MHz": 20.4, "highest_NQR_line_MHz": 5.55}, "Co": {"Vzz_1e21_V_per_m2": 8.85, "asymmetry": 0.35, "Vzz_axis": "at 47° to its shortest bond (to Zr)", "isotope": "59Co", "quadrupole_coupling_size_MHz": 89.9, "highest_NQR_line_MHz": 19.0}}}, "ground_state": {"method": "r²SCAN", "program": "dft", "energy_above_hull_meV_per_atom": 78, "magnetic_order": "none"}, "notes_on_the_results": {"notes": ["By Löwdin's projections, Co's d orbitals hold 7.92 electrons, and dxy + dx²−y² − (dxz + dyz)/2 − dz² is −0.01, with z along the axis of Vzz. These counts move charge from anions to cations, so they compare only between sites with like neighbours, and to about 0.03 electron. A positive imbalance makes Vzz more positive, but uneven p orbitals, which aren't counted, often outweigh it.", "At Hf and Zr, a coarser mesh of k-points may change the gradient by up to a quarter, or by 0.04 × 10²¹ V/m² where it is small.", "Where the asymmetry is near 1, Vzz's sign and axis say little.", "The remaining notes are on the crystal's structure and ground state.", "Another structure of this formula, one from Alexandria in space group Cmcm, lies 7 meV per atom below the crystal."]}, "run_times": {"this_property": ["r²SCAN single point with electric field gradients, 2 runs (16 atoms): 21 s (294 k-points) and 44 s (560 k-points) on 16 vCPUs.", "r²SCAN single point (16 atoms, 294 k-points): 56 s on 16 vCPUs (Intel Xeon).", "Together these used 32 vCPU-minutes."]}}